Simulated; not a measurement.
{"formula": "Mg4SnSi", "space_group": "P4/mmm", "property": "Bader charges", "method": {"name": "r²SCAN, with Bader's analysis of the density", "program": "our DFT code", "known_error": "In our tests on over 100 crystals, our DFT code's and VASP's mean charges of an element differed by 0.01 e in the median, and by about 0.3 e at most, in perchlorates, where our DFT code's match a calculation with all the electrons."}, "notes": ["A Bader charge is not an oxidation state: in a salt it's usually smaller, and in an alloy it also counts how the atoms share the space.", "Our own script averages the atoms' charges, and gives any maximum of the density on a bond between two like atoms of a non-metal or metalloid to those atoms.", "The values leave out spin–orbit coupling.", "The remaining notes are on the crystal's structure and ground state.", "The ground state's two gaps alone don't show whether spin–orbit coupling has inverted the bands."], "caution": "The crystal's structure or ground state is in some doubt; see the notes after the results.", "values": {"mean_charges_e": {"Mg": 1.54, "Sn": -3.05, "Si": -3.1}, "mean_basin_volumes_Å3": {"Mg": 7.6, "Sn": 58.1, "Si": 52.0}}, "structure": {"cell": {"a": 4.624, "c": 6.581}, "sites": [["Mg", "4i", 0, 0.5, 0.2607], ["Sn", "1a", 0, 0, 0], ["Si", "1d", 0.5, 0.5, 0.5]], "relaxed_in": "r²SCAN", "starting_structure": "a calculated one from the Alexandria database"}, "ground_state": {"method": "r²SCAN", "program": "our DFT code", "energy_above_hull_meV_per_atom": 20, "magnetic_order": "none"}, "notes_on_the_results": {"notes": ["The remaining notes are on the crystal's structure and ground state.", "In r²SCAN, a gap as narrow as this crystal's is often half the real one, or less."]}, "run_times": {"this_property": ["Our DFT code, r²SCAN single point with Bader charges (6 atoms, 256 k-points): 7 s on 4 vCPUs (AMD EPYC)."]}}